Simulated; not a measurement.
{"material": "amorphous SiO₂/largely crystalline HfO₂ with an oxide layer of 75% Y and 25% Rb", "family": "dipole layers between amorphous silica and largely crystalline hafnia", "design": {"dopant": "Y", "codopant": "Rb", "share": 25}, "added_cations_1e14_per_cm2": {"Rb": 1.81, "Y": 5.44}, "method": "Learned potentials made this structure. NEP89 quenched the two films, and PET-MAD relaxed them, and then, with every mass set to 25 u, melted the middle of the stack at 5000 K, held it at 3200 K for 4.5 ps, cooled it to 1400 K in 9 ps and then to 100 K, and relaxed it. r²SCAN at 500 eV (PAW, Γ point, dipole correction) then relaxed it for up to 12 steps, towards 0.12 eV/Å. Atoms tagged 0 stayed where the potentials put them, and those tagged 2 moved as one body. The undoped stacks' and crystalline oxides' values were calculated beforehand in the DFT code, with the same PAW files. A threshold shift is the vacuum step of a blank, which is the same stack with a layer of HfO₂, less this stack's.", "check_against_measurements": "This method missed its check: for six elements, differences between mean shifts were 0.32 V off, where 0.25 was allowed and predicting no change gives 0.44. That supports a large change's direction, and not its size. The other quantities are unchecked. No measured shift was compared for Rb. Measured with Y alone, in other stacks: −0.14 V for 0.1 nm of its oxide, and −0.22 V for 0.7 nm (Zheng et al., IEEE Transactions on Electron Devices, 2022).", "limits": "There is no silicon channel, gate metal or fixed charge, and the layer was put at the interface by hand. The potentials have no explicit long-range electrostatics. PET-MAD's energies favour large dipoles more than r²SCAN's do, so it probably exaggerates differences between layers. The slab's free faces can set its gap. The melt's height is fixed by an assumed volume for each oxide, which the added thickness mostly repeats.", "note": "This is one small glass. Its step scatters from glass to glass by 0.6 to 1.2 V, depending on the layer, so only the mean of many is a prediction. A state's shares are as the DFT code divides it among the atoms, and another division would give other shares.", "zero_of_the_shifts": "The blank only adds HfO₂ to HfO₂, which should shift nothing, yet its vacuum step lies 0.26 ± 0.05 V from that of the stack with no layer, for an unknown cause. So the zero of these shifts is unsure by about that much, and those from the blank were mostly more negative than the measured ones.", "threshold_shift_of_all_cells_V": {"mean": -1.014, "standard_error": 0.09, "cells": 125, "mean_from_the_stack_with_no_layer": -0.749}, "r2SCAN": {"vacuum_step_hafnia_less_silica_eV": -1.313, "slab_gap_eV": 3.812, "highest_filled_state_shares": {"O": 0.93, "Si": 0.0, "Hf": 0.07, "Y": 0.0, "Rb": 0.0}, "lowest_empty_state_shares": {"O": 0.41, "Si": 0.0, "Hf": 0.59, "Y": 0.0, "Rb": 0.0}, "threshold_shift_V": -0.279, "largest_force_left_eV_per_angstrom": 0.111, "dopants": {"Rb": {"effective_coordination_number": 6.57, "oxygen_bond_angstrom": 2.983, "share_of_its_oxygens_on_Si": 0.17, "share_of_its_oxygens_on_Hf": 0.83}, "Y": {"effective_coordination_number": 4.94, "oxygen_bond_angstrom": 2.246, "share_of_its_oxygens_on_Si": 0.58, "share_of_its_oxygens_on_Hf": 0.46}}, "Si_O_Si_bridges": 42, "oxygens_on_one_Si": 12, "O_O_bonds": 0}, "structure_from_the_learned_potentials": {"cell_angstrom": [10.5, 10.5, 29.0], "elements": "O O O Si O Si O Si O O O Si Si O Si O Si O O Si O O O Si Si O O O Si Si O Si O Si O Si O Si O Si O O Si O Si O O O O Si O O O O O O O O O O Si O Si O Si O O O O O Si O O O O O Hf O Hf Hf Hf Hf O O O O Hf O O Hf O O Hf O O Hf O O Hf O O O Hf O O O O Hf O Hf Hf O O O Hf O Hf O Hf O Hf O O Hf O O O O O O O O O O Hf Hf O Hf O Hf O O Hf O O Y Y O O O O O Rb O Y O O Y Y O Rb Y", "tags": "000101100101110000010110110111000110101010011011010010101100001101010001111121112211212122222212221121112121221222111212111222212112112122122112111111111111111111", "positions_angstrom": [[5.747, 2.725, 7.482], [1.735, 3.892, 5.514], [0.318, 4.396, 7.66], [6.315, 3.008, 8.975], [6.294, 5.914, 7.342], [2.09, 3.668, 11.23], [1.606, 0.033, 11.37], [0.259, 4.372, 6.033], [9.318, 0.576, 5.252], [7.598, 3.629, 14.895], [5.131, 6.697, 5.246], [0.183, 10.132, 10.838], [0.483, 5.067, 9.122], [6.794, 1.402, 14.091], [8.843, 1.992, 5.912], [10.344, 5.91, 5.63], [7.461, 5.685, 8.444], [9.013, 8.357, 5.892], [1.593, 8.544, 7.616], [5.648, 8.922, 11.464], [6.5, 4.325, 5.291], [5.428, 8.83, 9.846], [7.282, 9.311, 11.584], [5.953, 2.95, 5.893], [1.467, 8.052, 9.133], [5.355, 7.612, 12.314], [3.918, 0.04, 8.479], [9.735, 5.27, 10.176], [0.223, 2.595, 13.488], [4.162, 8.93, 8.858], [9.634, 3.344, 5.422], [9.035, 6.769, 6.094], [1.346, 0.962, 8.284], [8.564, 8.758, 12.498], [5.03, 10.35, 12.001], [6.416, 5.857, 5.713], [0.284, 8.75, 9.964], [2.049, 9.017, 6.133], [5.118, 3.785, 9.825], [10.226, 0.905, 8.315], [7.411, 6.435, 9.89], [4.352, 7.884, 7.585], [3.193, 3.701, 6.242], [1.223, 6.476, 9.045], [8.524, 5.998, 11.006], [0.735, 9.336, 5.276], [2.918, 8.387, 9.764], [3.754, 5.284, 18.547], [9.304, 1.963, 7.481], [4.484, 3.472, 11.264], [8.743, 6.346, 7.667], [9.842, 10.011, 7.588], [0.845, 3.398, 12.173], [4.4, 3.028, 5.329], [9.66, 9.866, 12.073], [3.531, 5.275, 6.723], [6.775, 1.783, 9.871], [1.53, 4.032, 9.796], [7.236, 1.981, 5.577], [2.794, 10.474, 6.241], [9.833, 9.723, 5.988], [7.792, 6.409, 5.138], [8.19, 2.146, 14.526], [8.909, 1.288, 15.647], [3.943, 6.858, 6.349], [9.897, 0.768, 9.905], [7.516, 4.09, 8.761], [7.87, 5.096, 12.174], [2.828, 7.73, 5.536], [3.059, 2.506, 7.364], [2.815, 0.906, 7.594], [5.523, 3.054, 12.404], [8.484, 6.852, 17.69], [1.21, 1.421, 13.859], [0.146, 8.905, 17.505], [0.496, 5.078, 17.998], [0.499, 5.596, 23.431], [5.701, 0.163, 20.264], [8.89, 1.379, 17.625], [0.306, 9.099, 19.418], [2.25, 8.261, 22.326], [7.498, 5.597, 23.431], [9.076, 5.375, 20.119], [3.709, 8.961, 18.7], [7.5, 6.849, 21.847], [7.31, 6.287, 14.854], [9.248, 8.26, 22.329], [5.747, 3.16, 20.225], [7.497, 4.125, 22.043], [5.746, 3.009, 22.333], [0.498, 9.376, 22.043], [9.247, 4.449, 23.858], [7.5, 0.345, 23.437], [7.496, 1.598, 21.855], [6.606, 5.182, 18.919], [0.498, 0.344, 23.437], [5.753, 9.698, 23.859], [2.248, 4.447, 23.861], [3.861, 0.086, 19.8], [1.749, 10.459, 19.994], [7.501, 9.378, 22.04], [6.364, 8.211, 19.952], [7.733, 3.531, 19.536], [5.696, 7.155, 16.894], [5.743, 1.641, 23.81], [2.427, 7.108, 16.662], [2.247, 6.889, 23.799], [0.752, 1.79, 19.674], [5.748, 6.892, 23.801], [3.997, 5.597, 23.429], [5.35, 2.752, 14.908], [3.995, 4.124, 22.041], [9.246, 9.696, 23.861], [9.25, 1.639, 23.81], [0.543, 5.24, 19.923], [9.057, 8.374, 20.196], [0.503, 6.911, 17.14], [2.246, 1.637, 23.812], [7.695, 6.784, 19.533], [5.746, 4.451, 23.855], [7.484, 10.078, 19.703], [9.624, 0.305, 19.504], [3.854, 1.619, 14.59], [2.246, 3.006, 22.336], [0.498, 6.848, 21.846], [3.999, 6.849, 21.846], [2.251, 9.695, 23.856], [0.364, 1.815, 17.761], [9.251, 6.89, 23.803], [7.47, 1.569, 19.056], [1.896, 3.446, 20.147], [0.498, 1.597, 21.854], [3.478, 1.696, 18.694], [5.334, 3.202, 16.967], [9.246, 3.009, 22.335], [4.46, 3.455, 18.777], [3.995, 1.598, 21.854], [5.751, 8.261, 22.327], [4.902, 4.639, 14.72], [4.0, 0.344, 23.437], [4.003, 9.377, 22.043], [9.599, 2.939, 20.214], [3.992, 7.158, 17.856], [0.498, 4.124, 22.044], [9.051, 7.27, 11.934], [6.807, 5.068, 16.678], [3.038, 0.745, 12.721], [8.219, 8.813, 14.03], [8.274, 3.425, 17.625], [9.111, 2.143, 13.132], [10.48, 3.781, 14.543], [3.187, 2.379, 11.155], [2.104, 3.732, 16.21], [3.373, 4.65, 11.682], [7.852, 8.225, 16.119], [1.085, 7.18, 19.376], [7.8, 9.908, 17.688], [5.936, 5.766, 13.249], [9.185, 5.455, 14.111], [10.049, 6.866, 15.424], [2.05, 0.04, 16.274], [6.994, 1.128, 11.855]]}, "structure_after_r2SCAN": {"cell_angstrom": [10.5, 10.5, 29.0], "elements": "O O O Si O Si O Si O O O Si Si O Si O Si O O Si O O O Si Si O O O Si Si O Si O Si O Si O Si O Si O O Si O Si O O O O Si O O O O O O O O O O Si O Si O Si O O O O O Si O O O O O Hf O Hf Hf Hf Hf O O O O Hf O O Hf O O Hf O O Hf O O Hf O O O Hf O O O O Hf O Hf Hf O O O Hf O Hf O Hf O Hf O O Hf O O O O O O O O O O Hf Hf O Hf O Hf O O Hf O O Y Y O O O O O Rb O Y O O Y Y O Rb Y", "tags": "000101100101110000010110110111000110101010011011010010101100001101010001111121112211212122222212221121112121221222111212111222212112112122122112111111111111111111", "positions_angstrom": [[5.747, 2.725, 7.482], [1.735, 3.892, 5.514], [0.318, 4.396, 7.66], [6.331, 2.999, 8.964], [6.294, 5.914, 7.342], [2.16, 3.581, 11.211], [1.64, 0.059, 11.285], [0.259, 4.372, 6.033], [9.318, 0.576, 5.252], [7.768, 3.398, 14.848], [5.131, 6.697, 5.246], [0.21, 10.118, 10.816], [0.54, 5.038, 9.122], [6.92, 1.226, 13.978], [8.843, 1.992, 5.912], [10.344, 5.91, 5.63], [7.461, 5.685, 8.444], [9.013, 8.357, 5.892], [1.593, 8.544, 7.616], [5.74, 8.848, 11.408], [6.5, 4.325, 5.291], [5.481, 8.796, 9.793], [7.373, 9.228, 11.515], [5.953, 2.95, 5.893], [1.5, 8.034, 9.13], [5.443, 7.538, 12.252], [3.918, 0.04, 8.479], [9.776, 5.214, 10.144], [0.352, 2.404, 13.473], [4.184, 8.932, 8.85], [9.634, 3.344, 5.422], [9.035, 6.769, 6.094], [1.346, 0.962, 8.284], [8.642, 8.674, 12.446], [5.131, 10.272, 11.944], [6.416, 5.857, 5.713], [0.311, 8.735, 9.946], [2.049, 9.017, 6.133], [5.153, 3.777, 9.819], [10.226, 0.905, 8.315], [7.434, 6.413, 9.896], [4.352, 7.884, 7.585], [3.193, 3.701, 6.242], [1.277, 6.452, 9.053], [8.577, 5.95, 10.97], [0.735, 9.336, 5.276], [2.948, 8.378, 9.763], [3.976, 4.989, 18.502], [9.304, 1.963, 7.481], [4.548, 3.406, 11.255], [8.743, 6.346, 7.667], [9.842, 10.011, 7.588], [0.937, 3.269, 12.172], [4.4, 3.028, 5.329], [9.731, 9.81, 12.075], [3.531, 5.275, 6.723], [6.803, 1.735, 9.792], [1.578, 3.995, 9.796], [7.236, 1.981, 5.577], [2.794, 10.474, 6.241], [9.833, 9.723, 5.988], [7.792, 6.409, 5.138], [8.324, 1.91, 14.461], [9.024, 0.984, 15.537], [3.943, 6.858, 6.349], [9.887, 0.749, 9.904], [7.516, 4.09, 8.761], [7.959, 5.025, 12.136], [2.828, 7.73, 5.536], [3.059, 2.506, 7.364], [2.815, 0.906, 7.594], [5.613, 2.926, 12.34], [8.736, 6.46, 17.566], [1.351, 1.24, 13.833], [0.407, 8.557, 17.403], [0.771, 4.752, 17.866], [0.815, 5.171, 23.293], [6.008, -0.216, 20.173], [9.154, 1.022, 17.51], [0.616, 8.733, 19.314], [2.566, 7.836, 22.188], [7.814, 5.172, 23.293], [9.391, 5.004, 19.99], [4.008, 8.641, 18.576], [7.816, 6.424, 21.71], [7.561, 6.058, 14.809], [9.564, 7.835, 22.191], [6.029, 2.778, 20.095], [7.813, 3.7, 21.906], [6.062, 2.584, 22.195], [0.814, 8.95, 21.906], [9.563, 4.024, 23.72], [7.816, -0.08, 23.299], [7.812, 1.174, 21.718], [6.883, 4.819, 18.855], [0.814, -0.081, 23.3], [6.069, 9.272, 23.721], [2.564, 4.022, 23.723], [4.171, -0.247, 19.695], [2.055, 10.105, 19.851], [7.817, 8.953, 21.902], [6.646, 7.816, 19.888], [8.018, 3.162, 19.433], [5.952, 6.824, 16.838], [6.059, 1.216, 23.672], [2.696, 6.81, 16.53], [2.563, 6.464, 23.661], [1.034, 1.406, 19.541], [6.064, 6.467, 23.663], [4.313, 5.172, 23.291], [5.506, 2.61, 14.814], [4.311, 3.699, 21.903], [9.562, 9.271, 23.724], [9.566, 1.214, 23.672], [0.855, 4.877, 19.787], [9.369, 7.983, 20.068], [0.78, 6.585, 16.996], [2.562, 1.212, 23.674], [7.991, 6.411, 19.437], [6.062, 4.026, 23.717], [7.789, 9.728, 19.638], [9.93, -0.068, 19.414], [4.009, 1.477, 14.494], [2.562, 2.582, 22.198], [0.814, 6.423, 21.708], [4.315, 6.424, 21.708], [2.567, 9.27, 23.719], [0.638, 1.423, 17.627], [9.567, 6.465, 23.665], [7.775, 1.202, 18.968], [2.228, 3.062, 19.986], [0.814, 1.172, 21.716], [3.81, 1.336, 18.559], [5.529, 2.98, 16.875], [9.562, 2.584, 22.197], [4.685, 3.155, 18.717], [4.311, 1.173, 21.716], [6.067, 7.836, 22.189], [5.067, 4.491, 14.628], [4.316, -0.081, 23.299], [4.319, 8.952, 21.905], [9.905, 2.56, 20.085], [4.242, 6.828, 17.762], [0.814, 3.699, 21.906], [9.149, 7.219, 11.844], [7.107, 4.785, 16.636], [3.142, 0.636, 12.648], [8.278, 8.638, 13.97], [8.557, 3.062, 17.53], [9.256, 1.979, 13.076], [10.62, 3.553, 14.566], [3.264, 2.307, 11.091], [2.289, 3.317, 16.132], [3.423, 4.559, 11.699], [8.14, 7.936, 16.054], [1.402, 6.829, 19.259], [8.089, 9.556, 17.621], [6.082, 5.736, 13.276], [9.381, 5.221, 14.008], [10.3, 6.628, 15.287], [2.433, -0.344, 16.219], [7.086, 1.058, 11.753]]}, "run_times": ["melt and quench of 2 cells with the learned potential PET-MAD, 64 runs (162 atoms): 2,376 to 4,956 s each on 4 vCPUs (AMD EPYC, Intel Xeon).", "r²SCAN relaxation, 126 runs (162 atoms): 130 to 880 s each on 16 vCPUs (AMD EPYC, Intel Xeon).", "HSE06 single point, 4 runs (162 atoms): 788 to 1,684 s each on 16 vCPUs (Intel Xeon)."]}